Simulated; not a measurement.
{"formula": "KNa4SbO5", "space_group": "C2/m", "property": "relaxed structure and formation energy", "method": {"name": "r²SCAN", "program": "dft", "known_error": "On oxides and halides in our tests, it missed measured formation enthalpies by 0.07 eV per atom and volumes by 1% on average. Its competing phases and elements may have used any of our builds. Put on one zero, their energies agreed within 0.13 meV per atom in nine of ten, but about one magnetic run in fifty ended in another state."}, "notes": ["A learned potential took the relaxation's first steps, and DFT finished it. No distortion of lower symmetry was looked for, except any that an order of spins or orbitals brings, so the crystal may be unstable against one.", "The values with spin–orbit coupling rest on a further run, with no atom moved. All the others leave it out.", "The hull is built from a list of measured and predicted phases of these elements, in the same method. Most of those were relaxed by a learned potential and then loosely by DFT, which in a few left the potential's cell as it was.", "A label such as Na1 counts that element's sites, in the structure's order.", "The formation energy is relative to bcc K, bcc Na, rhombohedral Sb and O₂ molecules.", "Our list of phases has no other structure of this formula, so none was compared.", "The gap in r²SCAN is typically 20 to 30% too narrow, by our tests."], "structure": {"cell": {"a": 10.793, "b": 4.386, "c": 7.183, "beta": 105.74}, "sites": [["K", "2a", 0, 0, 0], ["Na", "4i", 0.3173, 0, 0.6262], ["Na", "4i", 0.3161, 0, 0.2326], ["Sb", "2c", 0, 0, 0.5], ["O", "2d", 0, 0.5, 0.5], ["O", "4i", 0.1344, 0, 0.3583], ["O", "4i", 0.138, 0, 0.7508]], "relaxed_in": "r²SCAN", "before_relaxation": {"source": "a calculated one, made by putting other elements into a structure from the Materials Project or the Crystallography Open Database and relaxing it with the learned potential PET-OMat", "space_group": "C2/m", "cell": {"a": 10.945, "b": 4.463, "c": 7.246, "beta": 105.33}, "sites": [["K", "2a", 0, 0, 0], ["Na", "4i", 0.3166, 0, 0.6264], ["Na", "4i", 0.3181, 0, 0.2328], ["Sb", "2c", 0, 0, 0.5], ["O", "2d", 0, 0.5, 0.5], ["O", "4i", 0.1348, 0, 0.3569], ["O", "4i", 0.1376, 0, 0.7514]]}}, "values": {"formation_energy_eV_per_atom": -1.641, "energy_above_hull_meV_per_atom": 53, "cohesive_energy_eV_per_atom": 3.63, "band_gap_eV": 1.92, "gap_is_direct": false, "least_direct_gap_eV": 2.21, "density_g_per_cm3": 3.38, "volume_Å3_per_atom": 14.87, "magnetic_order": "none", "formation_energy_with_spin_orbit_eV_per_atom": -1.638, "band_gap_with_spin_orbit_eV": 1.92, "least_direct_gap_with_spin_orbit_eV": 2.22, "dimensions_of_bonding": 3, "is_polar": false, "nearest_neighbours_Å": {"Sb–O": 1.99, "Na–O": 2.24, "K–O": 2.59}, "neighbours": {"K": "4 O (2 at 2.59 and 2 at 2.62 Å) [KO₄, flat, with angles of 66, 114 and 180°]", "Na1": "5 O at 2.25 to 2.38 Å", "Na2": "4 O (2 at 2.24, 1 at 2.36 and 1 at 2.37 Å) [NaO₄, all to one side, with angles of 80, 100, 107 and 155°]", "Sb": "6 O (2 at 1.99, 2 at 2.00 and 2 at 2.19 Å) [SbO₆ octahedron, uneven bonds]", "O1": "2 Sb at 2.19 Å and 4 Na (2 at 2.36 and 2 at 2.38 Å)", "O2": "1 Sb at 1.99 Å, 4 Na (2 at 2.25, 1 at 2.35 and 1 at 2.37 Å) and 1 K at 2.59 Å", "O3": "1 Sb at 2.00 Å, 3 Na (2 at 2.24 and 1 at 2.34 Å) and 1 K at 2.62 Å"}, "shortest_distances_of_other_pairs_Å": {"Na–Na": 2.82, "Na–Sb": 3.22, "K–Na": 3.37, "K–Sb": 3.59}, "lowest_mixture_of_other_formulas": [{"formula": "Na5SbO5", "space_group": "C2/c", "share_of_atoms": 0.8, "formation_energy_eV_per_atom": -1.71, "structure_is_by_analogy": true}, {"formula": "K5SbO5", "space_group": "C2/c", "share_of_atoms": 0.2, "formation_energy_eV_per_atom": -1.63, "structure_is_by_analogy": true}], "energy_above_that_mixture_meV_per_atom": 53}, "notes_on_the_results": {"notes": ["Through its 5 O, Na1 shares edges with 5 Na and 3 Sb, and corners with 4 Na (Na–O–Na 107 to 180°). Through its 4 O, Na2 shares edges with 3 Na and 2 Sb, and corners with 4 Na (Na–O–Na 107 to 180°) and 1 Sb. Through its 6 O, Sb shares edges with 10 Na, and corners with 2 Na and 2 Sb (Sb–O–Sb 180°). That count leaves out K.", "No moments survive from a start with parallel spins.", "The band gap is indirect, from the zone-boundary point k = (1, 0, −0.5) to Γ. The least direct gap lies at Γ. Here k is in the reciprocal axes of the conventional cell."]}, "run_times": {"relaxation_and_ground_state": ["The learned potential PET-MAD, first guess at the structure, which DFT may not use (11 atoms): 15 s on 4 vCPUs (AMD EPYC).", "r²SCAN single point, 3 runs (11 atoms): from 7 s (36 k-points) to 21 s (240 k-points) on 4 vCPUs (Intel Xeon), summing to 44 s.", "r²SCAN relaxation (11 atoms, 72 k-points, 6 steps): 28 s on 4 vCPUs (Intel Xeon).", "r²SCAN single point with band energies (11 atoms, 72 k-points, bands at 116 k-points): 6 s on 16 vCPUs (Intel Xeon).", "r²SCAN single point with band energies (11 atoms, 72 k-points, bands at 18 k-points): 14 s on 4 vCPUs (Intel Xeon).", "r²SCAN+SOC single point with band energies (11 atoms, 36 k-points, bands at 12 k-points): 4 s on 16 vCPUs (AMD EPYC).", "Together these used 9.4 vCPU-minutes."]}}